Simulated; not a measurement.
{"formula": "Ca5(PO4)3F", "space_group": "P6_3/m", "property": "the elastic constants, and the bulk, shear and Young's moduli", "method": {"name": "small strains, starting from the crystal as relaxed in r²SCAN", "program": "our DFT code", "run_in": "r²SCAN", "as_run": ["Our DFT code strained the relaxed crystal, in r²SCAN."], "in_general": "The cell is strained slightly along each independent direction, its atoms are relaxed, and the elastic constants are read from the stresses, in the ground state's own method and magnetic order. The moduli are Hill's means for a dense polycrystal at 0 K. They say how a perfect crystal gives at first, and nothing of when it yields or breaks. Our DFT code, VASP or ABINIT gives the forces and stresses, and our own scripts fit the constants to them. Outside our DFT code they also relax the atoms, and they correct VASP's stress for its cutoff."}, "notes": ["Our DFT code strained the relaxed crystal, in r²SCAN."], "structure": {"cell": {"a": 9.365, "c": 6.869}, "sites": [["Ca", "4f", "1/3", "2/3", 0.0009], ["Ca", "6h", 0.0053, 0.2478, 0.25], ["P", "6h", 0.3986, 0.3686, 0.25], ["O", "6h", 0.1576, 0.6727, 0.25], ["O", "6h", 0.5333, 0.1225, 0.25], ["O", "12i", 0.0856, 0.3415, 0.5696], ["F", "2a", 0, 0, 0.25]], "relaxed_in": "r²SCAN", "starting_structure": "a measured one from the Crystallography Open Database"}, "values": {"bulk_modulus_in_GPa": 95, "shear_modulus_in_GPa": 45, "Young's_modulus_in_GPa": 116}, "notes_on_the_results": {"notes": ["Elastic constants in GPa (atoms relaxed under strains of about 1%, x along a and y in the plane of a and b): C₁₁ = 152, C₁₂ = 49.2, C₁₃ = 67.0, C₃₃ = 193, C₄₄ = 35.6.", "A polycrystal, by Hill's mean: bulk modulus 94.8 GPa, shear modulus 44.7 GPa, Young's modulus 116 GPa, Poisson's ratio 0.30."]}, "run_times": {"this_calculation": ["Our DFT code, r²SCAN relaxation in a fixed cell for the elastic constants, 5 runs (42 atoms, 45 k-points): from 14 s (2 steps) to 46 s (6 steps) on 16 vCPUs, summing to 2.7 min."]}}